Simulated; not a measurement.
{"formula": "CaMgIn5", "space_group": "P4/mmm", "property": "orbital make-up of the electronic states", "method": {"name": "r²SCAN, with Löwdin's projections of the states", "program": "our DFT code", "known_error": "In our tests on 61 crystals, our DFT code and VASP agreed within 0.05 eV on a centre and 1 point on a share nine times in ten, but another choice of orbitals often changes a share by 10 to 60% of itself, and typically moves a centre by 0.1 eV, or by 0.3 for an early metal's d and 0.7 for a metal's p."}, "notes": ["Our DFT code projects the states on free atoms' orbitals, made orthogonal by Löwdin's method, and our own script averages over energy, so counts and shares are approximate.", "A shell's centre is the mean energy of the middle 80% of its filled states, over all its element's atoms, and its marks are the means around their 10% and 90% points. Its count includes its share of the bonds, so a formally empty shell has one too.", "Energies are from the Fermi level, and states are counted down to −17 eV. A shell may have gaps between its marks, so its centre is a mean and needn't be a level. Weight in a distant band can pull a mark far out, and the centre too.", "Densities of states are of both spins, and are converged to about 5%, except beside narrow peaks and in dips. Those at the Fermi level are averaged over about 0.1 eV, so beside a steep edge they take in its tail.", "The rest of the states lies in shells that aren't named, such as most elements' outer s, or in no orbital, as between the atoms. Most metals' empty p shells aren't projected on, so their neighbours' counts and shares take in part of that weight.", "The empty d shell of Ca is projected on for the shares, and not for the counts.", "The d shell of Ca is wide enough to take in part of the neighbours' states, so its weight at the Fermi level can be too high.", "These states are calculated without spin–orbit coupling, which would split In 5p."], "structure": {"cell": {"a": 4.934, "c": 7.544}, "sites": [["Ca", "1a", 0, 0, 0], ["Mg", "1b", 0, 0, 0.5], ["In", "1c", 0.5, 0.5, 0], ["In", "4i", 0, 0.5, 0.2857]], "relaxed_in": "r²SCAN", "starting_structure": "a calculated one from the Alexandria database"}, "values": {"filled_shells": {"In 5s": {"electrons_per_atom": 1.4, "centre_eV": -5.15, "lower_mark_eV": -7.9, "upper_mark_eV": -1.5}, "In 5p": {"electrons_per_atom": 2.2, "centre_eV": -2.72, "lower_mark_eV": -6.7, "upper_mark_eV": -0.5}}, "states_at_the_fermi_level_per_eV_per_atom": 0.37, "mean_states_per_eV_per_atom_in_ranges_from_the_fermi_level": {"−1.5 to 0 eV": 0.43, "−0.3 to 0 eV": 0.38, "0 to 0.3 eV": 0.4, "0 to 1.5 eV": 0.41}, "shares_at_the_fermi_level_percent": {"In 5p": 63, "In 5s": 19, "Ca 3d": 12, "the rest": 6}, "states_at_the_fermi_level_per_eV_per_atom_of_its_element": {"Ca 3d": 0.3, "In 5s": 0.1, "In 5p": 0.33}}, "ground_state": {"method": "r²SCAN", "program": "our DFT code", "energy_above_hull_meV_per_atom": 51, "magnetic_order": "none"}, "notes_on_the_results": {"notes": ["Within 1.5 eV of the Fermi level the density of states, per eV and atom and averaged over about 0.1 eV, is highest (0.50) at −0.85 eV. Within 1.5 eV of the Fermi level it is lowest (0.34) at +0.45 eV."]}, "run_times": {"this_property": ["Our DFT code, r²SCAN single point with density of states, 2 runs (7 atoms, 245 k-points, 1,521-point k-mesh for the density of states): 41 to 42 s each on 4 vCPUs (Intel Xeon).", "Of these, the runs added for the analysis of the shells (methods run: r²SCAN) used 2.8 vCPU-minutes.", "Of these, the runs added for the analysis of the Fermi level (methods run: r²SCAN) used 2.7 vCPU-minutes.", "A calculation may also rest on runs that weren't added for it."]}}